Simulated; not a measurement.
{"material": "amorphous SiO₂/largely crystalline HfO₂ with an oxide layer of 50% B and 50% Ra", "family": "dipole layers between amorphous silica and largely crystalline hafnia", "design": {"dopant": "Ra", "codopant": "B", "share": 50}, "added_cations_1e14_per_cm2": {"B": 3.63, "Ra": 3.63}, "method": "Learned potentials made this structure. NEP89 quenched the two films, and PET-MAD relaxed them, and then, with every mass set to 25 u, melted the middle of the stack at 5000 K, held it at 3200 K for 4.5 ps, cooled it to 1400 K in 9 ps and then to 100 K, and relaxed it. r²SCAN at 500 eV (PAW, Γ point, dipole correction) then relaxed it for up to 12 steps, towards 0.12 eV/Å. Atoms tagged 0 stayed where the potentials put them, and those tagged 2 moved as one body. The undoped stacks' and crystalline oxides' values were calculated beforehand in the DFT code, with the same PAW files. A threshold shift is the vacuum step of a blank, which is the same stack with a layer of HfO₂, less this stack's.", "check_against_measurements": "This method missed its check: for six elements, differences between mean shifts were 0.32 V off, where 0.25 was allowed and predicting no change gives 0.44. That supports a large change's direction, and not its size. The other quantities are unchecked. No measured shift was compared for B. No measured shift was compared for Ra.", "limits": "There is no silicon channel, gate metal or fixed charge, and the layer was put at the interface by hand. The potentials have no explicit long-range electrostatics. PET-MAD's energies favour large dipoles more than r²SCAN's do, so it probably exaggerates differences between layers. The slab's free faces can set its gap. The melt's height is fixed by an assumed volume for each oxide, which the added thickness mostly repeats.", "note": "This is one small glass. Its step scatters from glass to glass by 0.6 to 1.2 V, depending on the layer, so only the mean of many is a prediction. A state's shares are as the DFT code divides it among the atoms, and another division would give other shares.", "zero_of_the_shifts": "The blank only adds HfO₂ to HfO₂, which should shift nothing, yet its vacuum step lies 0.26 ± 0.05 V from that of the stack with no layer, for an unknown cause. So the zero of these shifts is unsure by about that much, and those from the blank were mostly more negative than the measured ones.", "threshold_shift_of_all_cells_V": {"mean": -0.933, "standard_error": 0.08, "cells": 128, "mean_from_the_stack_with_no_layer": -0.669}, "r2SCAN": {"vacuum_step_hafnia_less_silica_eV": -1.171, "slab_gap_eV": 3.769, "highest_filled_state_shares": {"Si": 0.03, "O": 0.94, "Hf": 0.01, "B": 0.02, "Ra": 0.01}, "lowest_empty_state_shares": {"Si": 0.0, "O": 0.39, "Hf": 0.61, "B": 0.0, "Ra": 0.0}, "threshold_shift_V": 0.319, "largest_force_left_eV_per_angstrom": 0.072, "dopants": {"B": {"effective_coordination_number": 2.91, "oxygen_bond_angstrom": 1.373, "share_of_its_oxygens_on_Si": 0.17, "share_of_its_oxygens_on_Hf": 0.58}, "Ra": {"effective_coordination_number": 6.24, "oxygen_bond_angstrom": 2.859, "share_of_its_oxygens_on_Si": 0.25, "share_of_its_oxygens_on_Hf": 0.62}}, "Si_O_Si_bridges": 46, "oxygens_on_one_Si": 4, "O_O_bonds": 0}, "structure_from_the_learned_potentials": {"cell_angstrom": [10.5, 10.5, 29.0], "elements": "Si O Si O O O O O O Si O O O O Si Si O Si O Si O O O O Si O Si Si O O Si O O Si Si Si O O O Si O Si O O O Si Si Si Si O O O O O O O O O O O Si Si O O Si O O Si O O O O O O O Hf Hf O O Hf O O O Hf O O Hf O Hf O O Hf O Hf O O Hf Hf O O Hf O O Hf O O O O Hf Hf Hf O O O O O Hf O Hf O O O O O O O O Hf Hf O O O Hf Hf Hf O O O O O O Hf Hf O O O B B O O O O O B O Ra O B Ra Ra O Ra", "tags": "000101000011010100011110011110011111011001010010000110010001110111100011112121111121212121212111112212112121222211122122222112111221221212221222111111111111111111", "positions_angstrom": [[9.522, 5.212, 6.275], [1.116, 10.161, 7.485], [8.882, 2.516, 6.268], [1.924, 9.734, 11.599], [2.77, 6.05, 5.442], [8.284, 3.044, 12.298], [8.828, 3.955, 5.491], [6.67, 3.954, 8.841], [2.35, 8.626, 5.56], [1.227, 9.735, 5.896], [0.135, 7.858, 12.279], [8.712, 3.755, 16.435], [7.623, 1.512, 6.001], [4.579, 8.278, 9.943], [9.323, 7.994, 6.214], [3.371, 4.428, 9.018], [2.025, 3.406, 5.18], [4.542, 7.228, 8.725], [2.175, 1.933, 7.23], [2.936, 0.296, 10.924], [8.467, 1.118, 10.483], [0.773, 1.803, 9.42], [2.488, 1.799, 11.421], [5.944, 7.46, 7.907], [6.15, 8.318, 6.527], [4.483, 10.495, 11.288], [6.858, 8.068, 13.421], [10.136, 7.963, 9.318], [2.845, 0.292, 9.301], [8.635, 5.38, 7.642], [1.447, 2.0, 5.773], [6.834, 9.622, 10.217], [6.183, 2.273, 10.793], [9.405, 6.904, 11.858], [9.41, 3.972, 11.551], [1.445, 2.738, 10.588], [1.71, 0.561, 5.052], [4.254, 3.106, 9.294], [5.716, 8.496, 12.345], [3.375, 7.465, 6.011], [9.518, 6.581, 5.432], [7.493, 1.787, 11.589], [7.717, 8.217, 6.107], [4.236, 5.757, 9.368], [3.365, 7.484, 7.636], [2.111, 4.739, 6.156], [1.576, 8.116, 11.469], [8.258, 4.146, 8.618], [6.875, 0.624, 7.167], [3.033, 4.495, 7.452], [9.944, 7.774, 7.721], [0.838, 6.249, 15.17], [0.305, 3.143, 11.686], [5.924, 9.937, 6.619], [8.842, 2.826, 7.866], [9.543, 9.397, 9.802], [4.935, 7.755, 5.555], [0.576, 4.932, 6.654], [10.242, 9.147, 5.526], [1.163, 7.866, 9.869], [8.211, 10.257, 9.622], [5.783, 2.677, 9.27], [5.98, 1.523, 8.159], [9.268, 6.904, 10.231], [5.429, 9.223, 10.931], [9.004, 4.206, 10.034], [7.579, 9.372, 14.132], [1.67, 0.915, 8.383], [10.326, 1.927, 5.896], [8.086, 10.448, 8.012], [2.066, 4.109, 9.96], [2.715, 7.254, 12.108], [2.879, 9.536, 18.901], [10.47, 9.196, 18.69], [1.451, 4.657, 23.943], [1.297, 0.128, 18.18], [8.456, 6.102, 22.413], [7.404, 3.299, 18.364], [6.646, 6.162, 18.189], [10.04, 7.586, 19.854], [10.275, 6.474, 18.223], [1.454, 1.002, 20.226], [6.699, 2.266, 21.937], [10.342, 2.265, 19.806], [1.444, 2.214, 23.88], [4.986, 6.382, 20.288], [3.2, 3.509, 23.519], [1.496, 6.608, 20.149], [6.701, 3.516, 23.523], [1.267, 3.681, 20.256], [4.954, 9.908, 23.94], [3.118, 2.6, 19.78], [10.198, 7.509, 21.922], [3.439, 7.711, 19.748], [4.834, 1.04, 20.272], [8.447, 1.322, 20.263], [8.496, 10.147, 18.75], [4.74, 10.422, 18.402], [6.704, 10.236, 22.126], [8.457, 9.914, 23.937], [4.957, 5.211, 18.461], [3.204, 4.98, 22.128], [4.848, 4.171, 16.699], [6.886, 7.526, 19.666], [10.2, 10.235, 22.116], [2.994, 4.308, 18.582], [3.199, 2.259, 21.932], [9.879, 1.057, 18.123], [4.954, 0.851, 22.417], [10.204, 8.763, 23.506], [1.452, 0.848, 22.405], [10.193, 2.263, 21.926], [1.137, 4.405, 16.737], [6.682, 0.669, 18.355], [8.419, 8.947, 20.315], [8.452, 2.221, 23.889], [4.954, 6.098, 22.416], [5.062, 3.632, 19.856], [3.205, 8.761, 23.51], [6.714, 7.514, 21.931], [3.207, 7.508, 21.927], [3.206, 10.232, 22.119], [4.948, 4.66, 23.948], [4.296, 10.258, 16.39], [8.054, 7.356, 12.586], [1.453, 7.466, 23.875], [1.651, 2.197, 18.079], [1.007, 5.006, 18.714], [6.513, 2.219, 19.831], [8.464, 7.47, 23.888], [6.703, 4.987, 22.134], [8.482, 6.347, 20.304], [8.452, 0.855, 22.411], [1.453, 6.094, 22.409], [3.042, 3.297, 16.699], [4.947, 2.216, 23.893], [9.687, 3.854, 18.675], [4.959, 7.467, 23.886], [8.453, 4.664, 23.944], [10.203, 4.981, 22.123], [5.239, 8.805, 19.522], [6.709, 8.764, 23.516], [10.199, 3.51, 23.515], [1.455, 9.908, 23.93], [6.254, 7.149, 14.551], [8.558, 0.96, 14.644], [3.158, 0.43, 15.979], [1.488, 5.198, 15.587], [7.107, 0.744, 12.761], [1.902, 10.413, 16.271], [2.628, 4.581, 15.054], [4.076, 1.846, 18.042], [3.613, 6.73, 18.083], [8.6, 3.655, 17.778], [3.201, 1.696, 15.429], [0.083, 2.416, 14.814], [9.602, 5.348, 12.356], [7.824, 0.187, 13.838], [6.443, 2.243, 15.844], [3.501, 7.178, 14.48], [7.7, 8.536, 17.934], [8.538, 6.639, 16.139]]}, "structure_after_r2SCAN": {"cell_angstrom": [10.5, 10.5, 29.0], "elements": "Si O Si O O O O O O Si O O O O Si Si O Si O Si O O O O Si O Si Si O O Si O O Si Si Si O O O Si O Si O O O Si Si Si Si O O O O O O O O O O O Si Si O O Si O O Si O O O O O O O Hf Hf O O Hf O O O Hf O O Hf O Hf O O Hf O Hf O O Hf Hf O O Hf O O Hf O O O O Hf Hf Hf O O O O O Hf O Hf O O O O O O O O Hf Hf O O O Hf Hf Hf O O O O O O Hf Hf O O O B B O O O O O B O Ra O B Ra Ra O Ra", "tags": "000101000011010100011110011110011111011001010010000110010001110111100011112121111121212121212111112212112121222211122122222112111221221212221222111111111111111111", "positions_angstrom": [[9.522, 5.212, 6.275], [1.116, 10.161, 7.485], [8.882, 2.516, 6.268], [1.87, 9.816, 11.585], [2.77, 6.05, 5.442], [8.29, 3.005, 12.31], [8.828, 3.955, 5.491], [6.67, 3.954, 8.841], [2.35, 8.626, 5.56], [1.227, 9.735, 5.896], [0.162, 7.842, 12.187], [8.793, 3.942, 16.149], [7.623, 1.512, 6.001], [4.554, 8.308, 9.905], [9.323, 7.994, 6.214], [3.378, 4.43, 9.018], [2.025, 3.406, 5.18], [4.542, 7.228, 8.725], [2.175, 1.933, 7.23], [2.926, 0.335, 10.913], [8.48, 1.063, 10.51], [0.774, 1.805, 9.417], [2.526, 1.851, 11.382], [5.944, 7.46, 7.907], [6.15, 8.318, 6.527], [4.466, 10.513, 11.28], [6.924, 7.982, 13.218], [10.209, 7.959, 9.292], [2.856, 0.304, 9.287], [8.635, 5.38, 7.642], [1.447, 2.0, 5.773], [6.794, 9.634, 10.187], [6.206, 2.253, 10.792], [9.464, 6.87, 11.732], [9.4, 3.95, 11.564], [1.444, 2.76, 10.579], [1.71, 0.561, 5.052], [4.263, 3.112, 9.297], [5.68, 8.509, 12.317], [3.375, 7.465, 6.011], [9.518, 6.581, 5.432], [7.501, 1.742, 11.607], [7.717, 8.217, 6.107], [4.25, 5.758, 9.362], [3.365, 7.484, 7.636], [2.111, 4.739, 6.156], [1.612, 8.176, 11.432], [8.258, 4.146, 8.618], [6.875, 0.624, 7.167], [3.033, 4.495, 7.452], [9.944, 7.774, 7.721], [1.01, 6.526, 14.935], [0.309, 3.154, 11.673], [5.924, 9.937, 6.619], [8.842, 2.826, 7.866], [9.494, 9.319, 9.82], [4.935, 7.755, 5.555], [0.576, 4.932, 6.654], [10.242, 9.147, 5.526], [1.242, 7.977, 9.811], [8.199, 10.223, 9.625], [5.79, 2.675, 9.277], [5.98, 1.523, 8.159], [9.465, 6.764, 10.11], [5.394, 9.237, 10.91], [8.978, 4.164, 10.046], [7.682, 9.241, 13.969], [1.67, 0.915, 8.383], [10.326, 1.927, 5.896], [8.086, 10.448, 8.012], [2.057, 4.128, 9.937], [2.796, 7.378, 12.047], [3.026, 9.699, 18.576], [10.612, 9.42, 18.354], [1.599, 4.866, 23.606], [1.476, 0.327, 17.902], [8.604, 6.311, 22.076], [7.457, 3.587, 18.078], [6.796, 6.36, 17.859], [10.188, 7.811, 19.519], [10.4, 6.687, 17.92], [1.601, 1.194, 19.896], [6.847, 2.475, 21.6], [10.475, 2.469, 19.441], [1.592, 2.422, 23.543], [5.125, 6.56, 19.954], [3.348, 3.718, 23.182], [1.645, 6.809, 19.82], [6.849, 3.725, 23.186], [1.384, 3.876, 19.942], [5.102, 10.116, 23.602], [3.241, 2.835, 19.467], [10.346, 7.718, 21.585], [3.588, 7.879, 19.389], [5.0, 1.226, 19.947], [8.594, 1.522, 19.914], [8.622, 10.359, 18.38], [4.901, 10.608, 18.085], [6.852, 10.445, 21.789], [8.605, 10.123, 23.6], [5.13, 5.38, 18.123], [3.352, 5.189, 21.79], [4.915, 4.354, 16.387], [7.026, 7.727, 19.302], [10.348, 10.444, 21.778], [3.106, 4.536, 18.263], [3.347, 2.468, 21.594], [10.024, 1.251, 17.741], [5.102, 1.059, 22.08], [10.352, 8.972, 23.168], [1.6, 1.056, 22.067], [10.341, 2.472, 21.588], [1.201, 4.618, 16.424], [6.806, 0.915, 18.007], [8.558, 9.166, 19.955], [8.6, 2.43, 23.552], [5.102, 6.307, 22.079], [5.162, 3.797, 19.52], [3.353, 8.97, 23.172], [6.862, 7.723, 21.594], [3.355, 7.716, 21.59], [3.354, 10.441, 21.782], [5.096, 4.868, 23.61], [4.483, 10.469, 16.06], [8.044, 7.426, 12.195], [1.601, 7.675, 23.538], [1.676, 2.447, 17.769], [1.106, 5.198, 18.389], [6.656, 2.416, 19.497], [8.612, 7.679, 23.55], [6.851, 5.195, 21.796], [8.632, 6.57, 19.98], [8.6, 1.063, 22.074], [1.601, 6.302, 22.072], [3.11, 3.525, 16.371], [5.095, 2.425, 23.556], [9.757, 4.063, 18.385], [5.107, 7.676, 23.548], [8.601, 4.873, 23.607], [10.351, 5.189, 21.786], [5.377, 8.995, 19.211], [6.857, 8.973, 23.178], [10.347, 3.719, 23.178], [1.603, 10.116, 23.593], [6.433, 6.955, 14.298], [8.549, 0.821, 14.692], [3.348, 0.671, 15.692], [1.566, 5.396, 15.261], [7.091, 0.737, 12.803], [2.08, 10.665, 15.985], [2.668, 4.737, 14.715], [4.052, 1.954, 17.76], [3.807, 6.933, 17.714], [8.663, 3.889, 17.48], [3.393, 1.926, 15.129], [0.155, 2.283, 14.928], [9.558, 5.348, 12.342], [7.845, 0.09, 13.836], [6.492, 2.489, 15.427], [3.695, 7.362, 14.435], [7.782, 8.774, 17.592], [8.773, 6.881, 15.803]]}, "run_times": ["melt and quench of 2 cells with the learned potential PET-MAD, 64 runs (162 atoms): 3,363 to 5,382 s each on 4 vCPUs (AMD EPYC).", "r²SCAN relaxation, 128 runs (162 atoms): 277 to 1,927 s each on 16 vCPUs (AMD EPYC, Intel Xeon).", "HSE06 single point, 4 runs (162 atoms): 402 to 919 s each on 16 vCPUs (AMD EPYC, Intel Xeon)."]}